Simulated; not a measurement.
{"formula": "C26H38N4NiO4", "space_group": "P-1", "property": "Bader charges", "method": {"name": "r²SCAN+rVV10, with Bader's analysis of the density", "program": "our DFT code", "known_error": "In our tests on over 100 crystals, our DFT code's and VASP's mean charges of an element differed by 0.01 e in the median, and by about 0.3 e at most, in perchlorates, where our DFT code's match a calculation with all the electrons."}, "notes": ["Sites are numbered by element in the order of the structure's list, and are given only where an element's atoms differ by 0.05 e or more.", "A Bader charge is not an oxidation state: in a salt it's usually smaller, and in an alloy it also counts how the atoms share the space.", "Our own script averages the atoms' charges, and gives any maximum of the density on a bond between two like atoms of a non-metal or metalloid to those atoms.", "The remaining notes are on the crystal's structure and ground state.", "Without a U, the gap in r²SCAN+rVV10 of a compound with moments on an open d shell can be several times too narrow.", "r²SCAN+rVV10 can choose the wrong magnetic order, or give one to a crystal that really has none."], "caution": "The crystal's structure or ground state is in some doubt; see the notes after the results.", "structure": {"cell": {"a": 7.323, "b": 8.531, "c": 10.809, "alpha": 75.5, "beta": 72.03, "gamma": 70.97}, "sites": [["N", "2i", 0.0079, 0.2383, 0.8446], ["N", "2i", 0.286, 0.8618, 0.9369], ["H", "2i", 0.0115, 0.2612, 0.5008], ["H", "2i", 0.0052, 0.4921, 0.83], ["H", "2i", 0.1343, 0.5963, 0.0167], ["H", "2i", 0.1397, 0.6036, 0.2988], ["H", "2i", 0.1335, 0.8192, 0.2717], ["H", "2i", 0.1278, 0.3415, 0.9469], ["H", "2i", 0.2042, 0.1005, 0.6985], ["H", "2i", 0.2109, 0.3147, 0.6686], ["H", "2i", 0.2418, 0.001, 0.507], ["H", "2i", 0.3353, 0.1808, 0.4318], ["H", "2i", 0.3208, 0.1647, 0.7912], ["H", "2i", 0.3463, 0.5945, 0.4791], ["H", "2i", 0.3984, 0.567, 0.0893], ["H", "2i", 0.3854, 0.9326, 0.0705], ["H", "2i", 0.4684, 0.6437, 0.1989], ["H", "2i", 0.479, -0.0204, 0.3917], ["H", "2i", 0.5106, 0.7022, 0.8236], ["H", "2i", 0.5119, 0.616, 0.6404], ["H", "2i", 0.4277, 0.2126, 0.0277], ["Ni", "1a", 0, 0, 0], ["C", "2i", 0.0003, 0.3777, 0.9042], ["C", "2i", 0.0366, 0.84, 0.7744], ["C", "2i", 0.051, 0.1684, 0.3252], ["C", "2i", 0.0585, 0.7441, 0.5722], ["C", "2i", 0.1556, 0.7151, 0.2223], ["C", "2i", 0.197, 0.203, 0.7446], ["C", "2i", 0.2466, 0.7658, 0.7545], ["C", "2i", 0.2624, 0.6622, 0.5604], ["C", "2i", 0.3286, 0.0608, 0.4167], ["C", "2i", 0.3667, 0.6775, 0.1346], ["C", "2i", 0.3541, 0.7768, 0.8412], ["C", "2i", 0.3537, 0.6748, 0.6497], ["C", "2i", 0.4148, 0.8227, 0.0263], ["O", "2i", 0.0755, 0.0868, 0.1278], ["O", "2i", 0.2468, 0.0821, 0.3087]], "relaxed_in": "r²SCAN+rVV10", "starting_structure": "a measured one from the Crystallography Open Database"}, "values": {"mean_charges_e": {"N": -1.16, "H": 0.03, "Ni": 1.26, "C": 0.27, "O": -1.19}, "charges_of_unlike_sites_e": {"N1": -1.06, "N2": -1.26, "H1": 0.04, "H2": 0.02, "H3": 0.03, "H4": -0.01, "H5": 0.05, "H6": 0.04, "H7": 0.03, "H8": 0.01, "H9": 0.05, "H10": 0.02, "H11": 0.04, "H12": 0.03, "H13": -0.01, "H14": 0.08, "H15": 0.02, "H16": 0.04, "H17": 0.04, "H18": 0.01, "H19": 0.02, "C1": 0.31, "C2": 0.82, "C3": 0.48, "C4": -0.05, "C5": 0.32, "C6": 0.31, "C7": -0.05, "C8": -0.03, "C9": 0.47, "C10": 0.02, "C11": 0.67, "C12": -0.06, "C13": 0.33, "O1": -1.23, "O2": -1.15}, "mean_basin_volumes_Å3": {"N": 10.2, "H": 6.6, "Ni": 9.3, "C": 9.0, "O": 13.9}}, "ground_state": {"method": "r²SCAN+rVV10", "program": "our DFT code", "energy_above_hull_meV_per_atom": 167, "magnetic_order": "ferromagnetic", "kind_of_order_is_decided_in_this_method": false}, "notes_on_the_results": {"notes": ["The remaining notes are on the crystal's structure and ground state.", "Its volume ends 7% smaller than in the measured structure from which it began. The calculation leaves out thermal and zero-point expansion.", "The magnetic order is undecided, since the lowest states are too close to rank with confidence. The spins lie 7.3 Å or more apart and hardly couple, so they would be paramagnetic at all but the lowest temperatures.", "The gap depends on the order: in r²SCAN+rVV10 and on the same k-points, another state, with opposed spins and no net moment, has a gap that is 0.06 eV wider."]}, "run_times": {"this_property": ["Our DFT code, r²SCAN+rVV10 single point with Bader charges (73 atoms, 80 k-points, spin-polarised): 1.7 min on 16 vCPUs (AMD EPYC)."]}}